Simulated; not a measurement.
{"formula": "CoAlCl6", "space_group": "C2", "property": "relaxed structure and formation energy", "method": {"name": "r²SCAN+U+rVV10 (U = 2.3 eV on Co)", "program": "dft", "known_error": "On oxides and halides with a U in our tests, it missed measured formation enthalpies by 0.03 eV per atom and volumes by 2% on average. Its competing phases and elements may have used any of our builds. Put on one zero, their energies agreed within 0.13 meV per atom in nine of ten, but about one magnetic run in fifty ended in another state."}, "notes": ["The hull is built from a list of measured and predicted phases of these elements, in the same method. Most of those were relaxed by a learned potential and then loosely by DFT, which in a few left the potential's cell as it was.", "The energies of the metals with a U, and of O₂, F₂ and Cl₂, each have a shift that is fitted to measured formation enthalpies.", "A label such as Cl1 counts that element's sites, in the structure's order.", "Through its 6 Cl, Co shares edges with 3 Al. Through its 6 Cl, Al shares edges with 3 Co.", "The formation energy is relative to Co's fitted energy, fcc Al and Cl₂'s fitted energy.", "Our list of phases has no other structure of this formula, so none was compared.", "In a compound of low-spin Fe, Co or Ni without moments, the gap in r²SCAN+U+rVV10 can be too wide as well as too narrow."], "structure": {"cell": {"a": 5.831, "b": 10.089, "c": 6.035, "beta": 108.14}, "sites": [["Co", "2a", 0, 0, 0], ["Al", "2a", 0, 0.3333, 0], ["Cl", "4c", 0.2158, 0.163, 0.2277], ["Cl", "4c", 0.2438, 0.9905, 0.7748], ["Cl", "4c", 0.2449, 0.8465, 0.226]], "relaxed_in": "r²SCAN+U+rVV10 (U = 2.3 eV on Co)", "before_relaxation": {"source": "a calculated one from the Open Quantum Materials Database", "space_group": "C2", "cell": {"a": 5.875, "b": 10.155, "c": 6.299, "beta": 108.28}, "sites": [["Co", "2a", 0, 0, 0], ["Al", "2a", 0, 0.3332, 0], ["Cl", "4c", 0.213, 0.1623, 0.2184], ["Cl", "4c", 0.2414, 0.9892, 0.783], ["Cl", "4c", 0.2461, 0.8483, 0.2174]]}}, "values": {"formation_energy_eV_per_atom": -1.245, "energy_above_hull_meV_per_atom": 39, "band_gap_eV": 2.3, "gap_is_direct": false, "least_direct_gap_eV": 2.43, "density_g_per_cm3": 2.94, "volume_Å3_per_atom": 21.09, "magnetic_order": "none", "dimensions_of_bonding": 2, "is_polar": true, "nearest_neighbours_Å": {"Co–Cl": 2.25, "Al–Cl": 2.31}, "neighbours": {"Co": "6 Cl (2 at 2.25 and 4 at 2.26 Å) [CoCl₆ octahedron, angles 86 to 94°]", "Al": "6 Cl at 2.31 Å [AlCl₆ octahedron, angles 84 to 94°]", "Cl1": "1 Co at 2.26 Å and 1 Al at 2.31 Å (Co–Cl–Al 95°)", "Cl2": "1 Co at 2.25 Å and 1 Al at 2.31 Å (Co–Cl–Al 95°)", "Cl3": "1 Co at 2.26 Å and 1 Al at 2.31 Å (Co–Cl–Al 95°)"}, "shortest_distances_of_other_pairs_Å": {"Co–Al": 3.36}, "lowest_mixture_of_other_formulas": [{"formula": "AlCl3", "space_group": "C2/m", "share_of_atoms": 0.5, "formation_energy_eV_per_atom": -1.772, "structure_is_from": "the Materials Project"}, {"formula": "CoCl2", "space_group": "R-3m", "share_of_atoms": 0.375, "formation_energy_eV_per_atom": -1.06, "structure_is_from": "the Materials Project"}, {"formula": "Cl2", "share_of_atoms": 0.125}], "energy_above_that_mixture_meV_per_atom": 39}, "notes_on_the_results": {"notes": ["DFT reaches this structure both by itself and after a learned potential has taken the relaxation's first steps. No distortion of lower symmetry was looked for, except any that an order of spins or orbitals brings, so the crystal may be unstable against one.", "The strongest bonds, judged by their lengths, form layers, and the shortest contact between those is Cl–Cl at 3.62 Å.", "The relaxed crystal is itself among the listed phases, one from OQMD.", "This is the lowest state found from five collinear starts. With the two compared states relaxed and with the full k-points, this state lies 187 meV per Co below parallel spins. Of the final runs with clear moments, the lowest is antiferromagnetic, with moments of up to 2.9 μB, and lies 180 meV per Co above the ground state.", "Occupations of the d shells' natural orbitals, out of 1 for each spin, with U = 2.3 eV on Co: Co, 0.99 × 3, 0.39, 0.38 in both spins.", "A run that starts from free atoms' orbitals, with high parallel spins, ends instead in another insulating state with moments of 2.9 μB. That lies 86 meV per atom above the lowest state that a search of the orbitals finds, with both on a starting guess that a learned potential had relaxed and DFT hadn't.", "The band gap is indirect, from the zone-boundary point k = (0, 1, 0) to the zone-boundary point k = (0, 1, 0.5). The least direct gap lies at the zone-boundary point k = (0, 1, 0). Here k is in the reciprocal axes of the conventional cell."]}, "run_times": {"relaxation_and_ground_state": ["The learned potential PET-OMat, first guess at the structure, which DFT may not use (8 atoms): 12 s on 4 vCPUs (AMD EPYC).", "r²SCAN+U+rVV10 single point, 8 runs (8 atoms): from 6 s (32 k-points, light settings) to 31 s (60 k-points, spin-polarised) on 4 vCPUs (AMD EPYC), summing to 2.5 min.", "r²SCAN+U+rVV10 single point, 4 runs (spin-polarised, light settings): from 8 s (8 atoms, 128 k-points) to 21 s (16 atoms, 64 k-points) on 16 vCPUs (AMD EPYC), summing to 50 s.", "r²SCAN+U+rVV10 search for the lowest filling of the orbitals, 3 runs (8 atoms, 18 k-points, spin-polarised, light settings): 3.1 to 3.3 min each on 4 vCPUs (AMD EPYC), summing to 9.7 min.", "r²SCAN+U+rVV10 relaxation, 8 runs: from 11 s (8 atoms, 63 k-points, spin-polarised, 2 steps) to 58 s (16 atoms, 32 k-points, spin-polarised, 8 steps) on 16 vCPUs, summing to 4.0 min.", "r²SCAN+U+rVV10 single point with band energies (8 atoms, 240 k-points, bands at 95 k-points): 12 s on 16 vCPUs (AMD EPYC).", "r²SCAN+U+rVV10 single point with band energies (8 atoms, 240 k-points, bands at 10 k-points): 18 s on 4 vCPUs (AMD EPYC).", "Together these used 2.2 vCPU-hours."]}}